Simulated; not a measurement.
{"formula": "Rb3Mn2Br5Cl2", "space_group": "I4/mmm", "property": "relaxed structure and formation energy", "method": {"name": "r²SCAN+U+rVV10 (U = 1.7 eV on Mn)", "program": "dft", "known_error": "On oxides and halides with a U in our tests, it missed measured formation enthalpies by 0.03 eV per atom and volumes by 2% on average. Its competing phases and elements may have used any of our builds. Put on one zero, their energies agreed within 0.13 meV per atom in nine of ten, but about one magnetic run in fifty ended in another state."}, "notes": ["A learned potential took the relaxation's first steps, and DFT finished it. No distortion of lower symmetry was looked for, except any that an order of spins or orbitals brings, so the crystal may be unstable against one.", "The hull is built from a list of measured and predicted phases of these elements, in the same method. Most of those were relaxed by a learned potential and then loosely by DFT, which in a few left the potential's cell as it was.", "The energies of the metals with a U, and of O₂, F₂ and Cl₂, each have a shift that is fitted to measured formation enthalpies.", "A label such as Rb1 counts that element's sites, in the structure's order.", "The formation energy is relative to bcc Rb, Mn's fitted energy, solid Br₂ and Cl₂'s fitted energy.", "Our list of phases has no other structure of this formula, so none was compared.", "Its gap is called direct or indirect in the zone of the magnetic cell, which is twice as large as the crystal's primitive cell and folds its bands.", "In our tests on five chlorides and bromides, the gap in r²SCAN with a U was up to 1.5 eV too narrow.", "r²SCAN+U+rVV10 can choose the wrong magnetic order, or give one to a crystal that really has none."], "caution": "Some of these results are doubtful; see the notes after them.", "structure": {"cell": {"a": 5.329, "c": 26.548}, "sites": [["Rb", "2a", 0, 0, 0], ["Rb", "4e", 0, 0, 0.1835], ["Mn", "4e", 0, 0, 0.3968], ["Br", "2b", 0, 0, 0.5], ["Br", "8g", 0, 0.5, 0.0976], ["Cl", "4e", 0, 0, 0.3041]], "relaxed_in": "r²SCAN+U+rVV10 (U = 1.7 eV on Mn)", "before_relaxation": {"source": "a calculated one from the Alexandria database", "space_group": "I4/mmm", "cell": {"a": 5.416, "c": 26.856}, "sites": [["Rb", "2a", 0, 0, 0], ["Rb", "4e", 0, 0, 0.1835], ["Mn", "4e", 0, 0, 0.3971], ["Br", "2b", 0, 0, 0.5], ["Br", "8g", 0, 0.5, 0.098], ["Cl", "4e", 0, 0, 0.3059]]}}, "values": {"formation_energy_eV_per_atom": -1.72, "energy_above_hull_meV_per_atom": 36, "band_gap_eV": 4.0, "gap_is_direct": false, "least_direct_gap_eV": 4.18, "density_g_per_cm3": 3.69, "volume_Å3_per_atom": 31.41, "magnetic_order": "antiferromagnetic", "kind_of_order_is_decided_in_this_method": true, "net_moment_μB_per_formula_unit": 0.0, "dimensions_of_bonding": 3, "is_polar": false, "nearest_neighbours_Å": {"Mn–Cl": 2.46, "Mn–Br": 2.67, "Rb–Cl": 3.2, "Rb–Br": 3.51}, "neighbours": {"Rb1": "12 Br (8 at 3.72 and 4 at 3.77 Å) [RbBr₁₂ cuboctahedron]", "Rb2": "5 Cl (1 at 3.20 and 4 at 3.78 Å) and 4 Br at 3.51 Å", "Mn": "1 Cl at 2.46 Å and 5 Br (4 at 2.67 and 1 at 2.74 Å) [MnClBr₅ octahedron, angles 87 to 93°]", "Br1": "2 Mn at 2.74 Å (180° apart) and 4 Rb at 3.77 Å", "Br2": "2 Mn at 2.67 Å (174° apart) and 4 Rb (2 at 3.51 and 2 at 3.72 Å)", "Cl": "1 Mn at 2.46 Å and 5 Rb (1 at 3.20 and 4 at 3.78 Å)"}, "lowest_mixture_of_other_formulas": [{"formula": "RbMnBr3", "space_group": "Pnma", "share_of_atoms": 0.417, "formation_energy_eV_per_atom": -1.585, "structure_is_by_analogy": true}, {"formula": "Rb3Mn2Br2Cl5", "space_group": "I4/mmm", "share_of_atoms": 0.4, "formation_energy_eV_per_atom": -1.91, "structure_is_from": "Alexandria"}, {"formula": "Rb4MnBr6", "space_group": "R-3c", "share_of_atoms": 0.183, "formation_energy_eV_per_atom": -1.812, "structure_is_by_analogy": true}], "energy_above_that_mixture_meV_per_atom": 36}, "notes_on_the_results": {"notes": ["Through its 5 Br and 1 Cl, Mn shares corners with 5 Mn (Mn–Br–Mn 174 to 180°). That count leaves out Rb.", "In rougher runs, whose k-points may differ, another magnetic order lies only 1.6 meV per Mn above the one that is given, and has a gap in r²SCAN+U+rVV10 that is about 0.3 eV narrower.", "Occupations of the d shells' natural orbitals, out of 1 for each spin, with U = 1.7 eV on Mn: Mn, majority 1.00 × 3, 0.99 × 2 and minority 0.10 × 2, 0.03 × 3."]}, "run_times": {"relaxation_and_ground_state": ["The learned potential PET-OMat, first guess at the structure, which DFT may not use (12 atoms): 12 s on 4 vCPUs (AMD EPYC).", "r²SCAN+U+rVV10 single point, 9 runs (spin-polarised): from 11 s (12 atoms, 25 k-points, light settings) to 48 s (12 atoms, 100 k-points) on 4 vCPUs (Intel Xeon), summing to 3.4 min.", "r²SCAN+U+rVV10 single point, 5 runs (24 atoms, spin-polarised): from 10 s (18 k-points, light settings) to 24 s (36 k-points, light settings) on 16 vCPUs (Intel Xeon), summing to 87 s.", "r²SCAN+U+rVV10 relaxation (12 atoms, 25 k-points, spin-polarised, 5 steps): 9 s on 16 vCPUs (Intel Xeon).", "r²SCAN+U+rVV10 single point with band energies, 3 runs (24 atoms, 75 k-points, spin-polarised): from 35 s (bands at 15 k-points) to 94 s (bands at 29 k-points) on 16 vCPUs (Intel Xeon), summing to 2.9 min.", "Together these used 86 vCPU-minutes."]}}